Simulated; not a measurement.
{"title": "A matched pair for the selective deposition of Ru: Ru(tmm)(CO)₃, with SiMe₃(NMe₂) as the inhibitor, on Ru(0001) and on aminated cristobalite", "precursor": "Ru(tmm)(CO)₃ [tricarbonyl(trimethylenemethane)ruthenium]", "inhibitor": "SiMe₃(NMe₂) [(dimethylamino)trimethylsilane]", "co-reactant": "H₂ [hydrogen]", "series": ["Selective deposition: Ru(tmm)(CO)₃ [tricarbonyl(trimethylenemethane)ruthenium], after SiMe₃(NMe₂) [(dimethylamino)trimethylsilane], on two surfaces. The first is bare Ru(0001), and the second is each member in turn"], "method": "Plane-wave PAW DFT, on periodic slabs. Learned potentials quenched any glass and proposed the poses and paths, and r²SCAN+rVV10 refined the lowest, so it gives the structures, bond lengths and charges. The other functionals' energies are single points on those structures, with hybrids only where the slab has a gap. A lower pose or path may exist, and only a few sorts of first reaction were searched. On a layer those were up to three sorts at what is left of the surface, and one attack on the inhibitor.", "known_errors": "Such calculations failed our test of whether they predict a measured selectivity. A kinetic rule, which we fixed beforehand, turned their energies into a call of growth on one surface, on the other, or with no selectivity. It was right for 22 of 50 published cases (44%), where always saying “no selectivity” is right for 25. Of the 25 selective cases it got 6 and had 3 backwards, and it called 9 of the other 25 selective. Where all the functionals agreed it was right for 19 of 38. On 24 further cases it got 11, as does that same guess. This tests the slabs, the energies and that rule together, and says nothing of any one energy's accuracy. The simpler comparisons of rates that are given here weren't tested themselves, and neither they nor the methods' agreement should be read as a forecast of whether or where a film grows. Each surface is one small, ideal patch, which is taken to stay as it is. A rate is that of the most reactive site that was found, however scarce, so a face with few such sites can seem as reactive as one with many. Steps, grain boundaries, dirt, later reactions, the precursor's decomposition in the gas and the growth of nuclei are left out, so a ratio of first steps' rates isn't a film's selectivity. This method's transition states missed our check against measurements: r²SCAN+rVV10 put 18 of 19, mostly of small molecules on silicon and metals, lower against the gas than experiments do, and was off by 0.38 eV on average (76% of their mean size, or 3.7 decades in a rate at 250 °C), and rev-vdW-DF2 by 0.30 eV (59%). A second check judged r²SCAN+rVV10's mean errors by pass marks that we fixed beforehand. Its measurements are mostly of small molecules, and its desorptions mostly of weakly bound ones, near 200 K. The 55 free-energy barriers to desorption from metals were 22% off, mostly too high, which passes, but is no better than guessing one value for all (rev-vdW-DF2 was 30% off, mostly too low, and misses). Without Au and Ag r²SCAN+rVV10's error is 32%, which would miss. The 31 on bare oxides and graphite were 18% off, which passes (rev-vdW-DF2 was 29% off, and misses). The 20 prefactors of desorption were 1.5 decades off, mostly too high, which only just passes, but is no better than guessing one value for all. The 16 free-energy barriers to a first reaction on metals were 26% off, mostly too low, which misses (rev-vdW-DF2 was 26% off, mostly too low, and misses). The 14 free-energy barriers to a layer's decomposition on metals were 51% off, mostly too high, which misses, and is no better than guessing one value for all (rev-vdW-DF2 was 50% off, and misses). The worst was four times too high, in a perfect layer that left its fragments no free site, and 3 more layers gave no value. The 10 chances that a precursor reacts at a collision were 4.2 decades off, too high in 8, which misses, and is no better than guessing one value for all (rev-vdW-DF2 was 4.0 decades off, too high in 8, and misses). About half of those references are our estimates from the dose that saturates a face, whereas the calculation is for its best site. The 12 chances that H₂ or CH₄ reacts at a collision with a metal were 1.6 decades off, too high in 12, which passes (rev-vdW-DF2 was 1.0 decades off, too high in 10, and passes). The 43 full layers' densities were 27% off, which misses. On metals the outcome was right for 42 of 43 molecules that react on heating, and 18 of 27 that leave whole, which misses. Another 5 of its slowest cases hadn't ended. No rate was checked for a precursor of Mo, Ru or Hf, on a native oxide, or for any precursor on a layer. The aminated cristobalite slab isn't in its lowest form. The values here count from the slab as it was prepared, unless they say otherwise. We didn't test whether a state has taken a lower form.", "definitions": "Energies are electronic ones, in eV, with no zero-point term. A binding energy, a top and a reaction energy count from the surface and the molecule apart, and are negative where they lie lower. A reaction's top is its highest saddle, or what stands in for one, and its products may lie higher still. Its barrier is that top above the whole molecule's bound state, as it's given. No barrier was searched between that state and the gas or a path's start, so the desorption barrier is taken as the binding's size. A reaction's values are those of the site where its path was followed, and its product may lie lower at another. A table of the fastest reaction's rates takes each method's own fastest at each temperature. But on a layer each reaction's way in from the gas was followed too, and gives the top where it's the harder step. A layer's loss counts from the intact layer, with any co-reactant apart. It's that of one of the better-held molecules, so a weaker one may go sooner, and the last ones later. A method that has no value for it is given r²SCAN+rVV10's in the fates. Those and the uptakes are a freshly dosed layer's, before any co-reactant. A star marks what is bound to the surface, and ·H a molecule or ligand that has taken up a hydrogen.", "rates": {"about": "Rates are by transition-state theory, from each named method's energies on r²SCAN+rVV10's structures, with a value for each temperature. The spread is the range of the methods' logarithms. rev-vdW-DF2 and optB88-vdW are close kin, so their agreement shows little. Gases are ideal, with their translation, rigid rotation, symmetry number and spin. Calculated vibrations are r²SCAN+rVV10's harmonic ones, of the whole molecule and of the surface's light atoms that it engages. A small imaginary one counts as real, and any under 50 cm⁻¹ is raised to that. Estimated vibrations come from a rule of ours, which turns a gas's rigid motions into soft vibrations and is fitted to calculated ones, so their prefactors are only typical ones. On 919 calculated states, most of them outside that fit, it misses the free energy's thermal part by 12% on average (about 13-fold in a rate at 280 °C), and by far more with bulky ligands, so it's shifted to match a like calculated state where there is one. For a bulky precursor that is bonded or reacting on an insulator's layer, that shift instead comes from fits of ours to how tightly its structure is held, made on about 4,000 calculated states. With each face left out in turn, they miss those states' thermal part by 5% on average (about threefold in a rate at 250 °C). They're less sure in the most crowded states, and at a top that is no saddle. On a conductor's layer the same fits are used, and are less sure, since they were made on insulators. They're corrected there by half of their mean miss on the clean face, for that precursor or else for others. Every site is taken to cover 0.2 nm², to match the calculated one, to ignore its neighbours and to trap each molecule that strikes it while it's empty. Desorption follows from that by detailed balance. “At once” marks a constant over kT/h, about 10¹³ s⁻¹, where this theory fails and no spread is given. A reaction's rate is how fast an unreacted site is converted for good, if that were its only reaction. A product can fall back until its by-product leaves, or until a further step uses it up, which is assumed to take a second. Only the time that a site spends unreacted is counted, unless a reaction's note says otherwise, so a rate can exceed that step's. A layer's group that leaves as a molecule counts as lost only once it's in the gas. An H atom that splits off an arriving molecule on a metal is assumed not to return. The rate includes the wait for a molecule, so it can't exceed the collisions, and methods that all reach that limit may still differ on the barrier. Tunnelling, other conformers and a weakly bound molecule's free gliding are left out, so the spread isn't the whole error. These are single steps on an ideal face, and not rates of growth.", "celsius": [150, 250, 350], "pressures_Pa": {"precursor": 10, "inhibitor": 100, "co-reactant": 100}}, "surfaces": {"Ru(0001)": {"is": "bare Ru(0001)", "work_function_eV": {"r²SCAN+rVV10": 5.15}}, "aminated cristobalite": {"is": "α-cristobalite SiO₂(101) with 4.9 NH₂ per nm²", "note": "Its top sheet keeps the crystal's tilts. In r²SCAN+rVV10 another pattern of tilts is lower, by 9 meV for each NH₂.", "slab's_band_edges_from_the_vacuum_eV": {"r²SCAN+rVV10": {"highest_filled": -5.94, "lowest_empty": -0.5}, "HSE06-D3(BJ)": {"highest_filled": -6.7, "lowest_empty": -0.61}}}}, "precursor_on_the_clean_surfaces": {"Ru(0001)": {"cell": "1.01 nm², 64 atoms before the gas, 3×3 k-points and 540 eV", "doubts": ["Some of these results are doubtful; see the notes after them."], "whole_molecule": {"held_by": "10 bonds between its C and the face's Ru, 3 bonds between its Ru and the face's Ru and 1 bond between its O and the face's Ru", "shortest_distances_Å": {"its C to the face's Ru": 2.0, "its Ru to the face's Ru": 2.66, "its O to the face's Ru": 2.19}, "its_most_stretched_bond": "Ru–C, by 61%", "bader_charge_of_the_bound_molecule_e": -1.39, "binding_energy_eV": {"r²SCAN+rVV10": -4.17, "rev-vdW-DF2": -3.54, "optB88-vdW": -3.2, "spread": "0.97 eV (23%)"}, "vibrations": "calculated", "desorption": {"log10_prefactor_per_second_at_250_C": 18.9, "log10_rate_constant_per_second": {"r²SCAN+rVV10": [-32.3, -22.5, -15.8], "rev-vdW-DF2": [-24.7, -16.3, -10.7], "optB88-vdW": [-20.7, -13.1, -8.0], "spread": [11.6, 9.4, 7.8]}}}, "fastest_reaction_by_r²SCAN+rVV10_at_250_C": {"equation": "Ru(tmm)(CO)₃ → C₇H₅O₃Ru* + H*, by C–H scission", "doubts": ["Its top is the highest structure on the lowest way through all that DFT's search calculated, and may be no true saddle.", "Some of these results are doubtful; see the notes after them."], "sort": "scission of one of its C–H bonds", "lengths_at_its_top_Å": {"C–H, parting": 1.57}, "bader_charge_of_the_gas's_atoms_at_its_end_e": -1.74, "reaction_energy_eV": {"r²SCAN+rVV10": -4.55, "rev-vdW-DF2": -3.88, "optB88-vdW": -3.49, "spread": "1.06 eV (23%)"}, "vibrations": "calculated", "log10_prefactor_per_second_at_250_C": 13.1, "notes_on_the_results": {"doubts": ["An approximate top stands in for its transition state, so its rate is rough."]}}, "other_reactions": [{"equation": "Ru(tmm)(CO)₃ → Ru(tmm)(CO)₂* + CO*", "doubts": ["Some of these results are doubtful; see the notes after them."], "r²SCAN+rVV10": {"reaction_energy_eV": -4.26}, "notes_on_the_results": {"doubts": ["At 250 °C its product mostly falls back.", "Its top has no imaginary vibration among the atoms that were moved, so it's very flat, or needs more of the face to move.", "Its reaction energy is that of a lower form of the product, to which no way was calculated."]}}], "notes_on_the_results": {"doubts": ["The bound molecule has a bond far longer than in the gas (Ru–C, by 61%), so it's only loosely called whole. Its binding, and the barriers that count from it, are those of a molecule that has already opened or partly come apart."]}}, "aminated cristobalite": {"cell": "1.63 nm², 120 atoms before the gas, 1×1 k-points and 540 eV", "whole_molecule": {"held_by": "no bond or hydrogen bond, going by distances", "shortest_distances_Å": {"its H to the face's O": 2.38}, "bader_charge_of_the_bound_molecule_e": -0.01, "binding_energy_eV": {"r²SCAN+rVV10": -0.57, "rev-vdW-DF2": -0.47, "optB88-vdW": -0.69, "HSE06-D3(BJ)": -0.61, "ωB97M-V": -0.6, "spread": "0.22 eV (39%)"}, "vibrations": "calculated", "desorption": {"log10_prefactor_per_second_at_250_C": 16.9, "log10_rate_constant_per_second": {"r²SCAN+rVV10": [11.4, 12.5, "at once"], "rev-vdW-DF2": [12.7, "at once", "at once"], "optB88-vdW": [10.1, 11.4, 12.3], "HSE06-D3(BJ)": [11.0, 12.1, 12.9], "ωB97M-V": [11.1, 12.3, 13.0], "spread": [2.6, null, null]}}}, "fastest_reaction_by_r²SCAN+rVV10_at_250_C": {"equation": "Ru(tmm)(CO)₃ → Ru(tmm)(CO)₂* + CO", "sort": "loss of its CO to the gas", "lengths_at_its_top_Å": {"Ru–C, parting": 2.6, "Ru–N, forming": 2.81}, "reaction_energy_with_the_by_product_in_the_gas_eV": {"r²SCAN+rVV10": 0.48, "rev-vdW-DF2": 0.53, "optB88-vdW": 0.31, "HSE06-D3(BJ)": 0.35, "ωB97M-V": 0.22, "spread": "0.31 eV (65%)"}, "desorption_barrier_of_the_by_product_eV": {"r²SCAN+rVV10": 0.16, "rev-vdW-DF2": 0.07, "optB88-vdW": 0.17, "HSE06-D3(BJ)": 0.11, "ωB97M-V": 0.17, "spread": "0.10 eV (62%)"}, "vibrations": "calculated", "log10_prefactor_per_second_at_250_C": 13.0, "notes_on_the_results": {"doubts": ["A path with a saddle 0.38 eV lower was passed over, for its poorer product or its other stages."]}}, "other_reactions": [{"equation": "N–H* + Ru(tmm)(CO)₃ → N–Ru(CO)₃(tmm·H)*", "doubts": ["Some of these results are doubtful; see the notes after them."], "r²SCAN+rVV10": {"reaction_energy_eV": -0.37}, "notes_on_the_results": {"doubts": ["At 250 °C its product mostly falls back.", "A path with a saddle 0.17 eV lower was passed over, for its poorer product or its other stages.", "Its reaction energy is that of a lower form of the product, to which no way was calculated."]}}]}}, "inhibitor_on_the_clean_surfaces": {"Ru(0001)": {"cell": "1.01 nm², 64 atoms before the gas, 3×3 k-points and 510 eV", "whole_molecule": {"held_by": "1 bond between its N and the face's Ru", "shortest_distances_Å": {"its N to the face's Ru": 2.35}, "its_most_stretched_bond": "Si–N, by 5%", "bader_charge_of_the_bound_molecule_e": 0.03, "binding_energy_eV": {"r²SCAN+rVV10": -1.45, "rev-vdW-DF2": -1.1, "optB88-vdW": -1.15, "spread": "0.35 eV (24%)"}, "vibrations": "calculated", "desorption": {"log10_prefactor_per_second_at_250_C": 18.7, "log10_rate_constant_per_second": {"r²SCAN+rVV10": [1.7, 5.0, 7.2], "rev-vdW-DF2": [5.9, 8.4, 10.0], "optB88-vdW": [5.3, 7.9, 9.6], "spread": [4.2, 3.4, 2.8]}}}, "fastest_reaction_by_r²SCAN+rVV10_at_250_C": {"equation": "SiMe₃(NMe₂) → C₅H₁₄NSi* + H*, by C–H scission", "doubts": ["Some of these results are doubtful; see the notes after them."], "sort": "scission of one of its C–H bonds", "lengths_at_its_top_Å": {"C–H, parting": 1.45}, "bader_charge_of_the_gas's_atoms_at_its_end_e": -0.6, "reaction_energy_eV": {"r²SCAN+rVV10": -2.25, "rev-vdW-DF2": -1.81, "optB88-vdW": -1.68, "spread": "0.57 eV (25%)"}, "vibrations": "calculated", "log10_prefactor_per_second_at_250_C": 12.0, "notes_on_the_results": {"doubts": ["Its reaction energy is that of a lower form of the product, to which no way was calculated."]}}, "other_reactions": [{"equation": "SiMe₃(NMe₂) → SiMe₃* + NMe₂*", "doubts": ["Some of these results are doubtful; see the notes after them."], "r²SCAN+rVV10": {"reaction_energy_eV": -2.14}, "notes_on_the_results": {"doubts": ["No path was found.", "On its path the molecule comes near its periodic image, so the values include that contact.", "Its reaction energy is that of a lower form of the product, to which no way was calculated."]}}]}, "aminated cristobalite": {"cell": "1.63 nm², 120 atoms before the gas, 1×1 k-points and 540 eV", "whole_molecule": {"held_by": "1 hydrogen bond between its N and the face's H", "shortest_distances_Å": {"its N to the face's H": 2.05}, "bader_charge_of_the_bound_molecule_e": 0.02, "binding_energy_eV": {"r²SCAN+rVV10": -0.66, "rev-vdW-DF2": -0.61, "optB88-vdW": -0.82, "HSE06-D3(BJ)": -0.72, "ωB97M-V": -0.68, "spread": "0.21 eV (32%)"}, "vibrations": "calculated", "desorption": {"log10_prefactor_per_second_at_250_C": 17.1, "log10_rate_constant_per_second": {"r²SCAN+rVV10": [10.6, 11.8, 12.7], "rev-vdW-DF2": [11.2, 12.3, 13.1], "optB88-vdW": [8.7, 10.3, 11.4], "HSE06-D3(BJ)": [9.9, 11.3, 12.2], "ωB97M-V": [10.3, 11.6, 12.5], "spread": [2.5, 2.0, 1.7]}}}, "fastest_reaction_by_r²SCAN+rVV10_at_250_C": {"equation": "N–H* + SiMe₃(NMe₂) → N–SiMe₃* + HNMe₂", "sort": "exchange of its NMe₂ with the face's N–H", "lengths_at_its_top_Å": {"N–H, parting": 1.58, "H–N, forming": 1.1, "Si–N, forming": 2.43}, "reaction_energy_with_the_by_product_in_the_gas_eV": {"r²SCAN+rVV10": -0.42, "rev-vdW-DF2": -0.39, "optB88-vdW": -0.5, "HSE06-D3(BJ)": -0.53, "ωB97M-V": -0.45, "spread": "0.14 eV (33%)"}, "desorption_barrier_of_the_by_product_eV": {"r²SCAN+rVV10": 0.42, "rev-vdW-DF2": 0.34, "optB88-vdW": 0.5, "HSE06-D3(BJ)": 0.42, "ωB97M-V": 0.43, "spread": "0.16 eV (38%)"}, "vibrations": "calculated", "log10_prefactor_per_second_at_250_C": 10.5}}}, "inhibitor_layers": {"Ru(0001)": {"form": "a layer of SiC₅H₁₄N from SiMe₃(NMe₂), held by C–Ru and N–Ru bonds (SiMe₃(NMe₂) → SiC₅H₁₄N* + ½ H₂)", "molecules_in_the_cell": 3, "molecules_per_nm2": 1.9, "height_Å": 5.4, "bonds_to_the_face": {"C–Ru": {"for_each_molecule": 3.0, "mean_Å": 2.33}, "N–Ru": {"for_each_molecule": 1.0, "mean_Å": 2.34}}, "share_of_the_face_hidden_from_above": 0.8, "widest_opening_from_above_Å": 1.8, "widest_opening_with_one_missing_Å": 7.6, "energy_of_adding_the_first_eV": {"r²SCAN+rVV10": -1.65, "rev-vdW-DF2": -1.35, "optB88-vdW": -1.29, "spread": "0.36 eV (22%)"}, "loss_by_heat": {"equation": "C₅H₁₄NSi* → CH₂* + C₄H₁₂NSi*", "doubts": ["Only the scission of one of each molecule's Si–C bonds was searched. Its other bonds may part far sooner.", "Some of these results are doubtful; see the notes after them."], "reaction_energy_eV": {"r²SCAN+rVV10": -0.73, "rev-vdW-DF2": -0.68, "optB88-vdW": -0.59, "spread": "0.14 eV (19%)"}, "vibrations": "calculated and estimated", "log10_rate_of_crossing_its_top_per_molecule_per_second": {"r²SCAN+rVV10": [10.1, 10.6, 11.0], "rev-vdW-DF2": [10.3, 10.8, 11.1], "optB88-vdW": [9.4, 10.1, 10.5], "spread": [0.9, 0.7, 0.6]}, "notes_on_the_results": {"doubts": ["By r²SCAN+rVV10 at 250 °C its product mostly falls back, so its rate of crossing is an upper limit on its decomposing by this path.", "Another proposed path, which might be lower, came to nothing in DFT.", "In C₅H₁₄NSi* → CH₂* + C₄H₁₂NSi* nothing was followed to the gas. Its products were reached by no joined path, and may still lie far above their lowest places. So the molecule may decompose nearly as fast as it crosses that top.", "Its reaction energy is that of a lower form of the product, to which no way was calculated."]}}, "loss_by_H₂": {"equation": "C₅H₁₄NSi* + H₂ → SiMe₃(NMe₂) + H*", "doubts": ["Some of these results are doubtful; see the notes after them."], "reaction_energy_with_the_by_product_in_the_gas_eV": {"r²SCAN+rVV10": 0.61, "rev-vdW-DF2": 0.45, "optB88-vdW": 0.54, "spread": "0.16 eV (26%)"}, "vibrations": "calculated", "log10_rate_per_molecule_per_second": {"r²SCAN+rVV10": [-1.6, 2.5, 4.5], "rev-vdW-DF2": [1.6, 3.6, 3.9], "optB88-vdW": [2.0, 3.4, 3.5], "spread": [3.6, 1.1, 1.0]}, "notes_on_the_results": {"doubts": ["Its path passes through a minimum at -1.14 eV in r²SCAN+rVV10, and its rate includes the wait there, with another state's vibrations standing in for that minimum's.", "This is of H₂'s binding. The face has rearranged under the bound molecule, in that 2 of its Ru–C and 1 of its Ru–H bonds parted. The binding includes that, and no barrier to it was searched for.", "This is of H₂'s binding. The bound molecule has a bond far longer than in the gas (H–H, by 31%), so it's only loosely called whole.", "The layer is crowded, in that its weakest molecule gains 0.4 eV less than a lone one in r²SCAN+rVV10. Any one molecule's loss can relieve that, so a fast loss may only thin the layer."]}}}, "aminated cristobalite": {"no_layer": "No layer was built, since by r²SCAN+rVV10 the whole molecule leaves within a second even at 100 °C, and no reaction that was found would leave a lasting product within an hour at 1 kPa and up to 400 °C."}}, "precursor_on_a_full_layer": {"Ru(0001)": {"note": "These take the layer as given, though r²SCAN+rVV10 doesn't show it to stay at 150 or 250 or 350 °C.", "not_searched": ["No attack on the inhibitor was searched, since none of the usual sorts suits it and this precursor."], "whole_molecule": {"held_by": "no bond or hydrogen bond, going by distances", "shortest_distances_Å": {"its O to an inhibitor's H": 2.4}, "height_of_its_Ru_above_the_undisturbed_layer's_highest_heavy_atom_Å": 2.3, "bader_charge_of_the_bound_molecule_e": -0.02, "binding_energy_eV": {"r²SCAN+rVV10": -0.45, "rev-vdW-DF2": -0.33, "optB88-vdW": -0.55, "spread": "0.22 eV (49%)"}, "vibrations": "estimated", "desorption": {"log10_rate_constant_per_second": {"r²SCAN+rVV10": ["at once", "at once", "at once"], "rev-vdW-DF2": ["at once", "at once", "at once"], "optB88-vdW": [12.3, "at once", "at once"]}}}, "notes_on_the_results": {"doubts": ["The whole precursor binds more strongly once it has entered between the inhibitors, which is listed as a reaction."]}}}, "precursor_on_a_layer_with_one_molecule_missing": {"Ru(0001)": {"note": "These take the layer as given, though r²SCAN+rVV10 doesn't show it to stay at 150 or 250 or 350 °C.", "not_searched": ["No further reaction was searched, since in the learned potential the precursor reacts freely with the face itself."], "whole_molecule": {"held_by": "bonding of its C to the face's Ru, bonding of its Ru to the face's Ru and bonding of its O to the face's Ru", "shortest_distances_Å": {"its Ru to the face's Ru": 2.62, "its C to the face's Ru": 1.95}, "height_of_its_Ru_above_the_undisturbed_layer's_highest_heavy_atom_Å": -2.3, "bader_charge_of_the_bound_molecule_e": -1.38, "binding_energy_eV": {"r²SCAN+rVV10": -3.9, "rev-vdW-DF2": -3.33, "optB88-vdW": -3.19, "spread": "0.71 eV (18%)"}, "vibrations": "estimated", "desorption": {"log10_prefactor_per_second_at_250_C": 19.0, "log10_rate_constant_per_second": {"r²SCAN+rVV10": [-27.3, -18.4, -12.4], "rev-vdW-DF2": [-20.4, -12.9, -7.8], "optB88-vdW": [-18.8, -11.6, -6.7], "spread": [8.5, 6.8, 5.7]}}}, "fastest_reaction_by_r²SCAN+rVV10_at_250_C": {"equation": "Ru(tmm)(CO)₃ → Ru(tmm)(CO)₂* + CO*", "doubts": ["Some of these results are doubtful; see the notes after them."], "sort": "scission of its Ru–CO bond", "reaction_energy_eV": {"r²SCAN+rVV10": -3.65, "rev-vdW-DF2": -2.98, "optB88-vdW": -2.99, "spread": "0.67 eV (18%)"}, "vibrations": "estimated", "notes_on_the_results": {"doubts": ["Its energy rises all the way to its products, with no transition state. By r²SCAN+rVV10 at 250 °C its product mostly falls back, so its rate rests on the assumed further step, and would be higher if that is quicker, as when its parts move apart on the metal or one of them desorbs."]}}}}, "comparison": {"about": "These are calculated steps on ideal slabs, and no forecast of whether or where a film grows, even where the methods agree. A rule that we built on such steps called 22 of 50 published cases of selective deposition rightly (44%), where always saying “no selectivity” gets 25. What follows comes from the same states as the rates above. The precursor's uptake is how often an empty site gains it for at least a second. Where the bound molecule stays that long, every collision is assumed to count, less any that a calculated saddle before that state turns back. Otherwise it's the collisions times the chance of its likeliest reaction that leaves its central atom there. It has a range where a product can fall back or carry that atom off, or where the whole molecule, if it ignored its neighbours, would fill most sites but leaves within a second, as the further step that uses that state up takes a second or no time. Where r²SCAN+rVV10 has a by-product leave within that second, its calculated exit is the further step, and gives no range. By our own criterion the inhibitor stays where a lone molecule takes the layer's form within 100 s at 100 Pa, and then can't return to the gas within a second. A form that loses an H to a metal, or an acidic one to a bare metallic nitride's N or a metal's adsorbed O (whose hop to the metal is assumed), stays instead unless it's over 0.2 eV uphill in free energy, with that H adsorbed or gone as H₂ at 0.1 Pa, and always where we lack the H's energy. The layer is then taken to be complete, unless heat removes one of its molecules, or takes one over the top of a scission on a metal (other than a β hydrogen's), within a second, which may only thin it, and the precursor then has no rate. Nor has it where a form that wouldn't last crosses such a top, or loses one of two fragments other than H, sooner than it returns to the gas. Otherwise, where no form stays the surface is taken to be clean, though a few molecules may still break there, and where only another form does, whose layer wasn't calculated, the precursor has no rate. A layer is full by our own cut-off on what a further molecule gains, and a missing molecule's site is as it was before the inhibitor came. Further bonds, cross-links and reactions of a molecule's leftover ligands are left out, and only a few sorts of loss were searched. A form that has given off a by-product is assumed not to return, though on a hydroxylated oxide it might, by taking a neighbouring OH's proton.", "the_inhibitor's_fate": {"Ru(0001)": {"note": "These leave out a possible way of decomposing, which wasn't searched.", "r²SCAN+rVV10": ["thins or decomposes", "thins or decomposes", "thins or decomposes"], "rev-vdW-DF2": ["thins or decomposes", "thins or decomposes", "thins or decomposes"], "optB88-vdW": ["thins or decomposes", "thins or decomposes", "thins or decomposes"]}, "aminated cristobalite": {"r²SCAN+rVV10": ["reacts too slowly to stay", "reacts too slowly to stay", "reacts too slowly to stay"], "rev-vdW-DF2": ["reacts too slowly to stay", "reacts too slowly to stay", "reacts too slowly to stay"], "optB88-vdW": ["reacts too slowly to stay", "reacts too slowly to stay", "reacts too slowly to stay"], "HSE06-D3(BJ)": ["reacts too slowly to stay", "reacts too slowly to stay", "reacts too slowly to stay"], "ωB97M-V": ["reacts too slowly to stay", "reacts too slowly to stay", "reacts too slowly to stay"]}}, "log10_of_the_precursor's_uptake_on_Ru(0001)_over_that_on_aminated cristobalite": {"without the inhibitor": {"r²SCAN+rVV10": ["12.0 to 14.8", "10.6 to 14.7", "9.6 to 12.9"], "rev-vdW-DF2": ["13.2 to 16.4", "11.6 to 15.4", "10.5 to 13.5"], "optB88-vdW": ["9.7 to 13.2", "8.8 to 12.4", "8.1 to 11.1"], "spread": [3.5, 3.0, 2.4]}}, "at_250_C": {"the inhibitor": "By r²SCAN+rVV10, on Ru(0001) the inhibitor thins or decomposes, and on aminated cristobalite it reacts too slowly to stay. On Ru(0001) heat breaks up a better-held molecule of the layer in very roughly 10^-11 s (C₅H₁₄NSi* → CH₂* + C₄H₁₂NSi*, -0.7 eV), though its fragments may rejoin. What that leaves can differ from the calculated gap. On Ru(0001) H₂ removes a better-held molecule of the layer in about 10^-3 s (C₅H₁₄NSi* + H₂ → SiMe₃(NMe₂) + H*, +0.6 eV), which may only thin it, as it's crowded. What that leaves can differ from the calculated gap.", "without the inhibitor": "By r²SCAN+rVV10, on Ru(0001) the precursor binds by 4.2 eV and stays, and is assumed to be taken up at every collision, which is an upper limit, as any barrier on its way in is left out. On Ru(0001) its bound state already has a bond far longer than in the gas, and so is partly reacted. On aminated cristobalite the precursor is taken up by reacting (Ru(tmm)(CO)₃ → Ru(tmm)(CO)₂* + CO), at under 10^-10 s⁻¹, or at about 10^-6 s⁻¹ if the product of another path (N–H* + Ru(tmm)(CO)₃ → N–Ru(CO)₃(tmm·H)*), which can fall back, is used up at once. On aminated cristobalite that reaction may have an easier way than the one that is given, so the rate may be too low. Its calculated uptake is at least tenfold faster on Ru(0001) by all 3 methods."}}, "run_times": {"about": "Measured hours of all the calculations that this pair draws on, most of which other records share. A card is a GPU.", "programs": ["dft", "dft", "PET-MAD-S 1.6.0", "dft-python", "simple-dftd3 1.7"], "r²SCAN+rVV10": {"core_hours": 1800.86}, "rev-vdW-DF2": {"core_hours": 162.8}, "optB88-vdW": {"core_hours": 173.69}, "HSE06-D3(BJ)": {"core_hours": 28.65, "card_hours": 0.01}, "ωB97M-V": {"core_hours": 127.73, "card_hours": 0.01}, "searches, and other runs": {"core_hours": 545.7, "card_hours": 0.21}}}